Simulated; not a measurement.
{"formula": "GdUH2I4", "space_group": "P-6m2", "property": "orbital make-up of the electronic states", "method": {"name": "r²SCAN+rVV10, with Löwdin's projections of the states", "program": "our DFT code", "known_error": "In our tests on 61 crystals, our DFT code and VASP agreed within 0.05 eV on a centre and 1 point on a share nine times in ten, but another choice of orbitals often changes a share by 10 to 60% of itself, and typically moves a centre by 0.1 eV, or by 0.3 for an early metal's d and 0.7 for a metal's p."}, "notes": ["Our DFT code projects the states on free atoms' orbitals, made orthogonal by Löwdin's method, and our own script averages over energy, so counts and shares are approximate.", "A shell's centre is the mean energy of the middle 80% of its filled states, over all its element's atoms, and its marks are the means around their 10% and 90% points. Its count includes its share of the bonds, so a formally empty shell has one too.", "r²SCAN puts Gd's filled 4f states about 3 eV too high, and its empty ones too low.", "In reality the 5f states of U are much changed by spin–orbit coupling and by correlation, which are left out, so their figures are only a rough guide.", "The shares of the highest filled and the lowest empty state are means over any states that are degenerate with them. Those within 0.3 eV can differ, since a flatter band nearby can outweigh that state.", "The rest of the states lies in shells that aren't named, such as most elements' outer s, or in no orbital, as between the atoms. Most metals' empty p shells aren't projected on, so their neighbours' counts and shares take in part of that weight.", "The d shells of Gd and U are wide enough to take in part of the neighbours' states, so their weight in the filled states can be too high.", "These states are calculated without spin–orbit coupling, which would split Gd 4f and I 5p, and could mix or swap the make-up of the band edges.", "The remaining notes are on the crystal's structure and ground state.", "A partly filled 5f shell has several states in r²SCAN, and a calculation can end in one that is up to 0.1 eV per atom above the lowest, with another gap and another ranking of the magnetic orders.", "The ground state's moments on uranium are the spins alone, without the orbital moments that spin–orbit coupling brings. The real moments on uranium, and their order, may be quite different, or they may vanish.", "r²SCAN puts the filled 5f levels of uranium too high and the empty ones too low, so the real gap may be much wider than r²SCAN's, as it was by 1.5 to 2 eV in our tests of three dioxides.", "The ground state's two gaps alone don't show whether spin–orbit coupling has inverted the bands.", "With spin–orbit coupling a gap in r²SCAN+rVV10 is usually too narrow, unless the bands are inverted, so it needn't be nearer the real one than the gap without.", "r²SCAN+rVV10 can choose the wrong magnetic order, or give one to a crystal that really has none."], "caution": "The crystal's structure or ground state is in some doubt; see the notes after the results.", "values": {"filled_shells": {"Gd 5d": {"electrons_per_atom": 2.0, "centre_eV": null, "lower_mark_eV": null, "upper_mark_eV": -2.9}, "Gd 4f": {"electrons_per_atom": 7.1, "centre_eV": -6.41, "lower_mark_eV": -6.5, "upper_mark_eV": -6.4}, "U 6d": {"electrons_per_atom": 2.2, "centre_eV": null, "lower_mark_eV": null, "upper_mark_eV": -2.7}, "U 5f": {"electrons_per_atom": 3.2, "centre_eV": -0.47, "lower_mark_eV": -2.4, "upper_mark_eV": -0.1}, "H 1s": {"electrons_per_atom": 1.1, "centre_eV": -4.46, "lower_mark_eV": -6.1, "upper_mark_eV": -2.8}, "I 5p": {"electrons_per_atom": 5.1, "centre_eV": -3.9, "lower_mark_eV": -5.4, "upper_mark_eV": -2.9}}, "shares_within_0.3_eV_of_the_valence_band_top_percent": {"U 5f": 92, "I 5p": 6, "U 6d": 1}, "shares_within_0.3_eV_of_the_conduction_band_bottom_percent": {"Gd 4f": 94, "Gd 5d": 2, "I 5p": 1, "U 5f": 1, "U 6d": 1, "the rest": 1}, "shares_of_the_highest_filled_state_percent": {"U 5f": 88, "I 5p": 10, "U 6d": 2}, "shares_of_the_lowest_empty_state_percent": {"U 6d": 39, "U 5f": 37, "Gd 4f": 8, "I 5p": 6, "H 1s": 2, "Gd 5d": 1, "the rest": 8}, "other_spins_edge_below_the_valence_band_top_eV": 2.21, "other_spins_edge_above_the_conduction_band_bottom_eV": 0.14, "top_and_bottom_have_opposite_spins": false}, "structure": {"cell": {"a": 4.056, "c": 15.498}, "sites": [["Gd", "1a", 0, 0, 0], ["U", "1b", 0, 0, 0.5], ["H", "1c", "1/3", "2/3", 0], ["H", "1f", "2/3", "1/3", 0.5], ["I", "2h", "1/3", "2/3", 0.3585], ["I", "2i", "2/3", "1/3", 0.1363]], "relaxed_in": "r²SCAN+rVV10", "starting_structure": "a calculated one from the Open Quantum Materials Database"}, "ground_state": {"method": "r²SCAN+rVV10", "program": "our DFT code", "energy_above_hull_meV_per_atom": 1, "magnetic_order": "ferrimagnetic", "kind_of_order_is_decided_in_this_method": false}, "notes_on_the_results": {"notes": ["Part of Gd 5d lies far down, among the s bands, which pull its lower mark down to −10.4 eV, and can pull its centre too, which comes out at −4.34 eV, so neither is given as a value.", "Part of U 6d lies far down, among the s bands, which pull its lower mark down to −11.1 eV, and can pull its centre too, which comes out at −4.63 eV, so neither is given as a value.", "Energies are from the valence-band top, and states are counted down to −12 eV, or −17 for Gd 5d, U 6d and I 5p. A shell may have gaps between its marks, so its centre is a mean and needn't be a level. Weight in a distant band can pull a mark far out, and the centre too.", "The remaining notes are on the crystal's structure and ground state.", "The magnetic order is undecided, since the lowest states are too close to rank with confidence.", "In its magnetic order, a distortion shifts atoms by up to 0.02 Å, which is averaged out in the structure that is given."]}, "run_times": {"this_property": ["Our DFT code, r²SCAN+rVV10 single point with density of states (16 atoms, 7×7×7 k-mesh, 14×14×14 k-mesh for the density of states, spin-polarised): 8.5 min on 32 vCPUs (AMD EPYC)."]}}